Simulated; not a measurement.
{"material": "amorphous GaLaO₃ on GaN", "family": "amorphous insulators on GaN and silicon carbide", "design": {"channel": "GaN", "host": "Ga", "guest": "La", "share": 0.5, "nitrogen": 0}, "what": "one periodic stack of amorphous GaLaO₃ and GaN(0001), with two interfaces", "formula": "Ga142La22H18N120O75", "method": "Quenched from the melt with the learned potential PET-MAD, and partly relaxed in r²SCAN with the channel's inner planes held. The barriers use this stack's line-up, HSE06 edges for the channel, and dielectric-dependent PBE0 edges for the vibrating glass. The channel is two mirrored halves, whose backs are capped with hydrogen and face each other across a gap.", "check_against_measurements": {"summary": "Barriers for holes were compared with 18 photoemission values from three groups, mostly of simple oxides on GaN. A change of insulator within one group's values was 0.63 eV off, against 1.03 eV for predicting no change, but among the metal oxides alone it was hardly better than predicting no change. Barriers for electrons failed the same check (1.6 eV off, no better than no change), and oxynitrides, the interface's own dipole and the other properties are unchecked.", "properties": {"barrier for holes": {"bar": "missed, with an error in a change of 0.63 eV, where 0.5 was allowed and predicting no change gives 1.03", "least_change_taken_as_resolved": "0.65 eV"}}, "failed": {"barrier for electrons": "an error in a change of 1.63 eV, against a bar of 0.50 and 1.60 for predicting no change"}}, "known_limit": "Against 12 measured cases on GaN and SiC, ten of this method's conduction edges were within about 0.8 eV, as often high as low. MgO's was about 3 eV too low, and that of an oxide of Al and Ti 1.5 eV too high. So a change in the barrier for electrons between insulators was no better than predicting none.", "caveats": ["By our own rule, a cell is partly crystallised if its cations' strongest Bragg peak is over half a perfect crystal's. Glassy ones have 0.15 to 0.4 of it, and some lie between.", "The hybrid's gaps of these glasses can miss those of real films by about 2 eV either way. Silica's is 9.9 eV against a measured 8.9 (Afanas'ev and Stesmans, 2000), and MgO's barriers on GaN are 2.3 eV for holes and 0.1 for electrons, against a measured 1.2 and 2.8 (Supardan and colleagues, 2019)."], "against_photoemission": "This very pair wasn't compared. In the check's Ga₂O₃ on GaN, the insulator's conduction edge over the channel's valence edge is 0.38 eV below one group's measured value, and the barrier for holes is within 0.1 eV of one group's measured value. In the check's La₂O₃ on GaN, the barrier for holes is 0.97 eV below one group's measured value. This design may miss by another amount.", "quench_ps": 13.8, "partly_crystallised": false, "strongest_bragg_peak_of_the_cations": 0.332, "barriers_ev": {"electrons": 1.033, "holes": 1.089}, "r2scan_gap_at_one_k_point_ev": 2.201, "largest_force_left_ev_angstrom": 0.544, "structure_from_learned_potential": {"lattice_angstrom": [[9.567, 5.524, 0.0], [-9.567, 5.524, 0.0], [0.0, 0.0, 47.451]], "sites_fractional": [["Ga", 0.9946, 0.4965, 0.5909], ["Ga", 0.1633, 0.8275, 0.5926], ["Ga", 0.9987, 0.9957, 0.5918], ["Ga", 0.1621, 0.3287, 0.5919], ["Ga", 0.3311, 0.662, 0.5882], ["Ga", 0.333, 0.1608, 0.5922], ["Ga", 0.4976, 0.4953, 0.5899], ["Ga", 0.6675, 0.8301, 0.5899], ["Ga", 0.497, 0.9955, 0.5912], ["Ga", 0.6613, 0.3264, 0.5917], ["Ga", 0.8318, 0.6612, 0.5899], ["Ga", 0.8281, 0.1586, 0.5925], ["N", 0.1628, 0.6628, 0.5776], ["N", 0.3289, 0.992, 0.5781], ["N", 0.1656, 0.1632, 0.5791], ["N", 0.329, 0.4936, 0.5772], ["N", 0.4999, 0.8311, 0.5776], ["N", 0.4963, 0.3279, 0.5775], ["N", 0.665, 0.6616, 0.5771], ["N", 0.8349, 0.9975, 0.5773], ["N", 0.6627, 0.1612, 0.5781], ["N", 0.8267, 0.4929, 0.5774], ["N", 0.0001, 0.8296, 0.5781], ["N", 0.996, 0.3289, 0.5788], ["Ga", 0.1655, 0.6666, 0.5364], ["Ga", 0.3326, 0.9988, 0.5368], ["Ga", 0.1667, 0.1662, 0.5372], ["Ga", 0.3326, 0.4985, 0.5361], ["Ga", 0.5007, 0.8339, 0.5362], ["Ga", 0.4997, 0.3323, 0.5366], ["Ga", 0.6666, 0.6661, 0.5361], ["Ga", 0.8342, 0.0004, 0.5365], ["Ga", 0.6665, 0.1662, 0.5368], ["Ga", 0.8321, 0.4987, 0.5364], ["Ga", 0.0007, 0.8333, 0.5367], ["Ga", 0.9994, 0.3325, 0.5371], ["N", 0.0, 0.5, 0.5231], ["N", 0.1667, 0.8333, 0.5231], ["N", 0.0, 0.0, 0.5231], ["N", 0.1667, 0.3333, 0.5231], ["N", 0.3333, 0.6667, 0.5231], ["N", 0.3333, 0.1667, 0.5231], ["N", 0.5, 0.5, 0.5231], ["N", 0.6667, 0.8333, 0.5231], ["N", 0.5, 0.0, 0.5231], ["N", 0.6667, 0.3333, 0.5231], ["N", 0.8333, 0.6667, 0.5231], ["N", 0.8333, 0.1667, 0.5231], ["Ga", 0.0, 0.5, 0.4818], ["Ga", 0.1667, 0.8333, 0.4818], ["Ga", 0.0, 0.0, 0.4818], ["Ga", 0.1667, 0.3333, 0.4818], ["Ga", 0.3333, 0.6667, 0.4818], ["Ga", 0.3333, 0.1667, 0.4818], ["Ga", 0.5, 0.5, 0.4818], ["Ga", 0.6667, 0.8333, 0.4818], ["Ga", 0.5, 0.0, 0.4818], ["Ga", 0.6667, 0.3333, 0.4818], ["Ga", 0.8333, 0.6667, 0.4818], ["Ga", 0.8333, 0.1667, 0.4818], ["N", 0.1667, 0.6667, 0.4683], ["N", 0.3333, 1.0, 0.4683], ["N", 0.1667, 0.1667, 0.4683], ["N", 0.3333, 0.5, 0.4683], ["N", 0.5, 0.8333, 0.4683], ["N", 0.5, 0.3333, 0.4683], ["N", 0.6667, 0.6667, 0.4683], ["N", 0.8333, 1.0, 0.4683], ["N", 0.6667, 0.1667, 0.4683], ["N", 0.8333, 0.5, 0.4683], ["N", 0.0, 0.8333, 0.4683], ["N", 1.0, 0.3333, 0.4683], ["Ga", 0.1667, 0.6667, 0.4271], ["Ga", 0.3333, 1.0, 0.4271], ["Ga", 0.1667, 0.1667, 0.4271], ["Ga", 0.3333, 0.5, 0.4271], ["Ga", 0.5, 0.8333, 0.4271], ["Ga", 0.5, 0.3333, 0.4271], ["Ga", 0.6667, 0.6667, 0.4271], ["Ga", 0.8333, 1.0, 0.4271], ["Ga", 0.6667, 0.1667, 0.4271], ["Ga", 0.8333, 0.5, 0.4271], ["Ga", 0.0, 0.8333, 0.4271], ["Ga", 1.0, 0.3333, 0.4271], ["N", 0.0, 0.5, 0.4136], ["N", 0.1667, 0.8333, 0.4136], ["N", 0.0, 0.0, 0.4136], ["N", 0.1667, 0.3333, 0.4136], ["N", 0.3333, 0.6667, 0.4136], ["N", 0.3333, 0.1667, 0.4136], ["N", 0.5, 0.5, 0.4136], ["N", 0.6667, 0.8333, 0.4136], ["N", 0.5, 0.0, 0.4136], ["N", 0.6667, 0.3333, 0.4136], ["N", 0.8333, 0.6667, 0.4136], ["N", 0.8333, 0.1667, 0.4136], ["Ga", 0.0, 0.5, 0.3724], ["Ga", 0.1667, 0.8333, 0.3724], ["Ga", 0.0, 0.0, 0.3724], ["Ga", 0.1667, 0.3333, 0.3724], ["Ga", 0.3333, 0.6667, 0.3724], ["Ga", 0.3333, 0.1667, 0.3724], ["Ga", 0.5, 0.5, 0.3724], ["Ga", 0.6667, 0.8333, 0.3724], ["Ga", 0.5, 0.0, 0.3724], ["Ga", 0.6667, 0.3333, 0.3724], ["Ga", 0.8333, 0.6667, 0.3724], ["Ga", 0.8333, 0.1667, 0.3724], ["N", 0.1667, 0.6667, 0.3589], ["N", 0.3333, 1.0, 0.3589], ["N", 0.1667, 0.1667, 0.3589], ["N", 0.3333, 0.5, 0.3589], ["N", 0.5, 0.8333, 0.3589], ["N", 0.5, 0.3333, 0.3589], ["N", 0.6667, 0.6667, 0.3589], ["N", 0.8333, 1.0, 0.3589], ["N", 0.6667, 0.1667, 0.3589], ["N", 0.8333, 0.5, 0.3589], ["N", 0.0, 0.8333, 0.3589], ["N", 1.0, 0.3333, 0.3589], ["H", 0.3333, 1.0, 0.3374], ["H", 0.1667, 0.1667, 0.3374], ["H", 0.3333, 0.5, 0.3374], ["H", 0.5, 0.8333, 0.3374], ["H", 0.6667, 0.6667, 0.3374], ["H", 0.6667, 0.1667, 0.3374], ["H", 0.8333, 0.5, 0.3374], ["H", 0.0, 0.8333, 0.3374], ["H", 1.0, 0.3333, 0.3374], ["Ga", 0.9973, 0.4921, 0.9975], ["Ga", 0.1655, 0.8322, 0.0032], ["Ga", 0.9947, 0.9939, 0.9993], ["Ga", 0.1614, 0.3249, 0.9991], ["Ga", 0.3222, 0.6547, 0.9981], ["Ga", 0.3333, 0.1692, 0.0019], ["Ga", 0.5059, 0.5046, 0.9971], ["Ga", 0.6652, 0.8308, 0.0005], ["Ga", 0.4996, 0.9963, 0.0036], ["Ga", 0.6628, 0.3302, 0.9971], ["Ga", 0.8408, 0.6602, 0.9998], ["Ga", 0.8287, 0.1644, 0.0019], ["N", 0.1612, 0.6602, 0.0131], ["N", 0.334, 0.0012, 0.0148], ["N", 0.1617, 0.161, 0.013], ["N", 0.3316, 0.4932, 0.0116], ["N", 0.4928, 0.8224, 0.0129], ["N", 0.5009, 0.3371, 0.0127], ["N", 0.6728, 0.6671, 0.0123], ["N", 0.8304, 0.9972, 0.0138], ["N", 0.6632, 0.1667, 0.0144], ["N", 0.8321, 0.4908, 0.0128], ["N", 0.9986, 0.8323, 0.0142], ["N", 0.9993, 0.3297, 0.0132], ["Ga", 0.1658, 0.6646, 0.0545], ["Ga", 0.3335, 0.0006, 0.0557], ["Ga", 0.1656, 0.166, 0.0546], ["Ga", 0.3337, 0.4989, 0.0537], ["Ga", 0.4988, 0.8308, 0.0547], ["Ga", 0.5015, 0.335, 0.0541], ["Ga", 0.6675, 0.6662, 0.0541], ["Ga", 0.8332, 0.9996, 0.0549], ["Ga", 0.6667, 0.1681, 0.0552], ["Ga", 0.8333, 0.4981, 0.0541], ["Ga", 0.9991, 0.8334, 0.0551], ["Ga", 0.0005, 0.3338, 0.0545], ["N", 0.0, 0.5, 0.0682], ["N", 0.1667, 0.8333, 0.0682], ["N", 0.0, 0.0, 0.0682], ["N", 0.1667, 0.3333, 0.0682], ["N", 0.3333, 0.6667, 0.0682], ["N", 0.3333, 0.1667, 0.0682], ["N", 0.5, 0.5, 0.0682], ["N", 0.6667, 0.8333, 0.0682], ["N", 0.5, 0.0, 0.0682], ["N", 0.6667, 0.3333, 0.0682], ["N", 0.8333, 0.6667, 0.0682], ["N", 0.8333, 0.1667, 0.0682], ["Ga", 0.0, 0.5, 0.1095], ["Ga", 0.1667, 0.8333, 0.1095], ["Ga", 0.0, 0.0, 0.1095], ["Ga", 0.1667, 0.3333, 0.1095], ["Ga", 0.3333, 0.6667, 0.1095], ["Ga", 0.3333, 0.1667, 0.1095], ["Ga", 0.5, 0.5, 0.1095], ["Ga", 0.6667, 0.8333, 0.1095], ["Ga", 0.5, 0.0, 0.1095], ["Ga", 0.6667, 0.3333, 0.1095], ["Ga", 0.8333, 0.6667, 0.1095], ["Ga", 0.8333, 0.1667, 0.1095], ["N", 0.1667, 0.6667, 0.123], ["N", 0.3333, 1.0, 0.123], ["N", 0.1667, 0.1667, 0.123], ["N", 0.3333, 0.5, 0.123], ["N", 0.5, 0.8333, 0.123], ["N", 0.5, 0.3333, 0.123], ["N", 0.6667, 0.6667, 0.123], ["N", 0.8333, 1.0, 0.123], ["N", 0.6667, 0.1667, 0.123], ["N", 0.8333, 0.5, 0.123], ["N", 0.0, 0.8333, 0.123], ["N", 1.0, 0.3333, 0.123], ["Ga", 0.1667, 0.6667, 0.1642], ["Ga", 0.3333, 1.0, 0.1642], ["Ga", 0.1667, 0.1667, 0.1642], ["Ga", 0.3333, 0.5, 0.1642], ["Ga", 0.5, 0.8333, 0.1642], ["Ga", 0.5, 0.3333, 0.1642], ["Ga", 0.6667, 0.6667, 0.1642], ["Ga", 0.8333, 1.0, 0.1642], ["Ga", 0.6667, 0.1667, 0.1642], ["Ga", 0.8333, 0.5, 0.1642], ["Ga", 0.0, 0.8333, 0.1642], ["Ga", 1.0, 0.3333, 0.1642], ["N", 0.0, 0.5, 0.1777], ["N", 0.1667, 0.8333, 0.1777], ["N", 0.0, 0.0, 0.1777], ["N", 0.1667, 0.3333, 0.1777], ["N", 0.3333, 0.6667, 0.1777], ["N", 0.3333, 0.1667, 0.1777], ["N", 0.5, 0.5, 0.1777], ["N", 0.6667, 0.8333, 0.1777], ["N", 0.5, 0.0, 0.1777], ["N", 0.6667, 0.3333, 0.1777], ["N", 0.8333, 0.6667, 0.1777], ["N", 0.8333, 0.1667, 0.1777], ["Ga", 0.0, 0.5, 0.2189], ["Ga", 0.1667, 0.8333, 0.2189], ["Ga", 0.0, 0.0, 0.2189], ["Ga", 0.1667, 0.3333, 0.2189], ["Ga", 0.3333, 0.6667, 0.2189], ["Ga", 0.3333, 0.1667, 0.2189], ["Ga", 0.5, 0.5, 0.2189], ["Ga", 0.6667, 0.8333, 0.2189], ["Ga", 0.5, 0.0, 0.2189], ["Ga", 0.6667, 0.3333, 0.2189], ["Ga", 0.8333, 0.6667, 0.2189], ["Ga", 0.8333, 0.1667, 0.2189], ["N", 0.1667, 0.6667, 0.2324], ["N", 0.3333, 1.0, 0.2324], ["N", 0.1667, 0.1667, 0.2324], ["N", 0.3333, 0.5, 0.2324], ["N", 0.5, 0.8333, 0.2324], ["N", 0.5, 0.3333, 0.2324], ["N", 0.6667, 0.6667, 0.2324], ["N", 0.8333, 1.0, 0.2324], ["N", 0.6667, 0.1667, 0.2324], ["N", 0.8333, 0.5, 0.2324], ["N", 0.0, 0.8333, 0.2324], ["N", 1.0, 0.3333, 0.2324], ["H", 0.3333, 1.0, 0.2539], ["H", 0.1667, 0.1667, 0.2539], ["H", 0.3333, 0.5, 0.2539], ["H", 0.5, 0.8333, 0.2539], ["H", 0.6667, 0.6667, 0.2539], ["H", 0.6667, 0.1667, 0.2539], ["H", 0.8333, 0.5, 0.2539], ["H", 0.0, 0.8333, 0.2539], ["H", 1.0, 0.3333, 0.2539], ["O", 0.8263, 0.9967, 0.858], ["O", 0.4107, 0.2924, 0.8753], ["O", 0.3585, 0.2604, 0.7436], ["La", 0.0287, 0.5676, 0.7282], ["Ga", 0.3692, 0.6913, 0.811], ["La", 0.6844, 0.9144, 0.7671], ["O", 0.2545, 0.5973, 0.7309], ["O", 0.7457, 0.0514, 0.7229], ["Ga", 0.4843, 0.2753, 0.7163], ["O", 0.8432, 0.669, 0.6294], ["O", 0.8549, 0.6909, 0.8474], ["O", 0.3135, 0.4542, 0.9134], ["Ga", 0.9577, 0.8607, 0.7704], ["Ga", 0.9585, 0.1257, 0.881], ["O", 0.6197, 0.4987, 0.7652], ["O", 0.1206, 0.7349, 0.8625], ["O", 0.6373, 0.3136, 0.6306], ["La", 0.2004, 0.0163, 0.878], ["La", 0.3209, 0.4254, 0.8649], ["O", 0.1925, 0.8532, 0.9649], ["O", 0.0527, 0.484, 0.8316], ["O", 0.1841, 0.0008, 0.8318], ["O", 0.9649, 0.4524, 0.7738], ["O", 0.1655, 0.8002, 0.6338], ["Ga", 0.8392, 0.8236, 0.644], ["O", 0.0623, 0.2152, 0.7488], ["O", 0.4978, 0.9927, 0.9638], ["Ga", 0.6626, 0.0052, 0.9479], ["Ga", 0.5007, 0.154, 0.6503], ["Ga", 0.0147, 0.6461, 0.6541], ["O", 0.8903, 0.6126, 0.6833], ["O", 0.6882, 0.8317, 0.628], ["O", 0.1307, 0.6014, 0.6778], ["La", 0.4705, 0.6944, 0.926], ["O", 0.337, 0.1641, 0.9624], ["O", 0.9697, 0.9806, 0.96], ["Ga", 0.4983, 0.0371, 0.8977], ["La", 0.941, 0.3236, 0.6612], ["Ga", 0.3355, 0.5036, 0.6432], ["O", 0.336, 0.498, 0.6813], ["O", 0.0573, 0.4519, 0.9035], ["O", 0.889, 0.1459, 0.915], ["La", 0.6758, 0.0747, 0.8372], ["La", 0.4, 0.5042, 0.7488], ["Ga", 0.943, 0.6818, 0.8782], ["O", 0.4217, 0.2082, 0.6803], ["O", 0.7747, 0.4859, 0.8115], ["O", 0.2683, 0.7812, 0.8032], ["O", 0.0081, 0.4727, 0.958], ["O", 0.0011, 0.9773, 0.6314], ["O", 0.3362, 0.1377, 0.6303], ["O", 0.6511, 0.3322, 0.9584], ["O", 0.7594, 0.7855, 0.6789], ["La", 0.1006, 0.6859, 0.9315], ["La", 0.6533, 0.4917, 0.6604], ["O", 0.1004, 0.1226, 0.9032], ["O", 0.5633, 0.1935, 0.8172], ["Ga", 0.3012, 0.6353, 0.6941], ["O", 0.6605, 0.8449, 0.9605], ["O", 0.5831, 0.2042, 0.7351], ["O", 0.5801, 0.7186, 0.7403], ["O", 0.4776, 0.9815, 0.6317], ["La", 0.6756, 0.9585, 0.6669], ["La", 0.4751, 0.3428, 0.9302], ["O", 0.3012, 0.7306, 0.9058], ["Ga", 0.9414, 0.0884, 0.7192], ["La", 0.6488, 0.3838, 0.8574], ["La", 0.1748, 0.1453, 0.6632], ["Ga", 0.3306, 0.8079, 0.6459], ["O", 0.5332, 0.5357, 0.9583], ["O", 0.2843, 0.6165, 0.959], ["O", 0.0721, 0.275, 0.857], ["O", 0.1401, 0.0036, 0.7726], ["O", 0.3009, 0.5207, 0.7926], ["La", 0.0444, 0.3273, 0.7945], ["La", 0.3298, 0.0169, 0.8025], ["La", 0.7607, 0.6802, 0.723], ["O", 0.003, 0.8193, 0.9052], ["O", 0.9715, 0.4991, 0.6292], ["O", 0.8327, 0.5214, 0.8977], ["Ga", 0.0208, 0.1334, 0.9382], ["O", 0.625, 0.6605, 0.8959], ["O", 0.3335, 0.6587, 0.6276], ["O", 0.3669, 0.6604, 0.8505], ["O", 0.7917, 0.1538, 0.7939], ["O", 0.5939, 0.2279, 0.9003], ["O", 0.5856, 0.4631, 0.7074], ["O", 0.6477, 0.1579, 0.6754], ["O", 0.5589, 0.8371, 0.8102], ["Ga", 0.6803, 0.5794, 0.7994], ["O", 0.3328, 0.9991, 0.9148], ["O", 0.1359, 0.2956, 0.9587], ["O", 0.8787, 0.353, 0.7099], ["O", 0.4863, 0.4966, 0.6289], ["O", 0.4277, 0.9573, 0.8619], ["Ga", 0.2994, 0.763, 0.8685], ["O", 0.8152, 0.1451, 0.6305], ["La", 0.7115, 0.3189, 0.7781], ["Ga", 0.9999, 0.3959, 0.8658], ["Ga", 0.7105, 0.1921, 0.7122], ["La", 0.8053, 0.757, 0.9347], ["O", 0.1719, 0.3398, 0.632], ["Ga", 0.346, 0.0093, 0.9529], ["La", 0.6849, 0.7561, 0.8512], ["O", 0.5971, 0.9577, 0.9117], ["O", 0.877, 0.9218, 0.7431], ["O", 0.8058, 0.1594, 0.9634], ["O", 0.1079, 0.0624, 0.7088], ["O", 0.5601, 0.5311, 0.8305], ["O", 0.7983, 0.7802, 0.7942], ["Ga", 0.1676, 0.4489, 0.9366], ["Ga", 0.1741, 0.1309, 0.744], ["O", 0.9401, 0.1286, 0.6811], ["La", 0.8122, 0.3228, 0.9256], ["La", 0.0178, 0.6514, 0.8129], ["O", 0.9577, 0.7066, 0.7558], ["O", 0.4176, 0.8114, 0.679], ["O", 0.8093, 0.2832, 0.8627], ["O", 0.8886, 0.6616, 0.9622]]}, "structure_after_r2scan": {"lattice_angstrom": [[9.567, 5.524, 0.0], [-9.567, 5.524, 0.0], [0.0, 0.0, 47.451]], "sites_fractional": [["Ga", 0.9982, 0.5002, 0.5916], ["Ga", 0.1679, 0.8316, 0.5927], ["Ga", 0.0029, 0.9994, 0.592], ["Ga", 0.1663, 0.3307, 0.5911], ["Ga", 0.3338, 0.6648, 0.5884], ["Ga", 0.3365, 0.1635, 0.5926], ["Ga", 0.5021, 0.4982, 0.5906], ["Ga", 0.6706, 0.8331, 0.5903], ["Ga", 0.4994, 0.9973, 0.5921], ["Ga", 0.6643, 0.3283, 0.5917], ["Ga", 0.8357, 0.6647, 0.5901], ["Ga", 0.8333, 0.1627, 0.5932], ["N", 0.1658, 0.6658, 0.5776], ["N", 0.333, 0.9954, 0.5782], ["N", 0.1695, 0.1652, 0.5787], ["N", 0.3339, 0.4972, 0.5773], ["N", 0.5026, 0.8336, 0.5778], ["N", 0.4995, 0.3306, 0.5777], ["N", 0.6686, 0.6646, 0.5774], ["N", 0.8382, 0.0008, 0.5775], ["N", 0.6659, 0.1624, 0.5786], ["N", 0.8301, 0.4957, 0.5777], ["N", 0.0037, 0.8327, 0.5781], ["N", 0.9999, 0.333, 0.5787], ["Ga", 0.1658, 0.6668, 0.5365], ["Ga", 0.3331, 0.9992, 0.537], ["Ga", 0.1672, 0.1663, 0.5371], ["Ga", 0.3333, 0.499, 0.5363], ["Ga", 0.5011, 0.8346, 0.5365], ["Ga", 0.4998, 0.3327, 0.5368], ["Ga", 0.6669, 0.6664, 0.5364], ["Ga", 0.8346, 0.0009, 0.5368], ["Ga", 0.6667, 0.166, 0.5372], ["Ga", 0.8325, 0.4991, 0.5366], ["Ga", 0.0011, 0.8338, 0.5368], ["Ga", 0.9996, 0.333, 0.5372], ["N", 0.0, 0.5, 0.5231], ["N", 0.1667, 0.8333, 0.5231], ["N", 0.0, 0.0, 0.5231], ["N", 0.1667, 0.3333, 0.5231], ["N", 0.3333, 0.6667, 0.5231], ["N", 0.3333, 0.1667, 0.5231], ["N", 0.5, 0.5, 0.5231], ["N", 0.6667, 0.8333, 0.5231], ["N", 0.5, 0.0, 0.5231], ["N", 0.6667, 0.3333, 0.5231], ["N", 0.8333, 0.6667, 0.5231], ["N", 0.8333, 0.1667, 0.5231], ["Ga", 0.0, 0.5, 0.4818], ["Ga", 0.1667, 0.8333, 0.4818], ["Ga", 0.0, 0.0, 0.4818], ["Ga", 0.1667, 0.3333, 0.4818], ["Ga", 0.3333, 0.6667, 0.4818], ["Ga", 0.3333, 0.1667, 0.4818], ["Ga", 0.5, 0.5, 0.4818], ["Ga", 0.6667, 0.8333, 0.4818], ["Ga", 0.5, 0.0, 0.4818], ["Ga", 0.6667, 0.3333, 0.4818], ["Ga", 0.8333, 0.6667, 0.4818], ["Ga", 0.8333, 0.1667, 0.4818], ["N", 0.1667, 0.6667, 0.4683], ["N", 0.3333, 1.0, 0.4683], ["N", 0.1667, 0.1667, 0.4683], ["N", 0.3333, 0.5, 0.4683], ["N", 0.5, 0.8333, 0.4683], ["N", 0.5, 0.3333, 0.4683], ["N", 0.6667, 0.6667, 0.4683], ["N", 0.8333, 1.0, 0.4683], ["N", 0.6667, 0.1667, 0.4683], ["N", 0.8333, 0.5, 0.4683], ["N", 0.0, 0.8333, 0.4683], ["N", 1.0, 0.3333, 0.4683], ["Ga", 0.1667, 0.6667, 0.4271], ["Ga", 0.3333, 1.0, 0.4271], ["Ga", 0.1667, 0.1667, 0.4271], ["Ga", 0.3333, 0.5, 0.4271], ["Ga", 0.5, 0.8333, 0.4271], ["Ga", 0.5, 0.3333, 0.4271], ["Ga", 0.6667, 0.6667, 0.4271], ["Ga", 0.8333, 1.0, 0.4271], ["Ga", 0.6667, 0.1667, 0.4271], ["Ga", 0.8333, 0.5, 0.4271], ["Ga", 0.0, 0.8333, 0.4271], ["Ga", 1.0, 0.3333, 0.4271], ["N", 0.0, 0.5, 0.4136], ["N", 0.1667, 0.8333, 0.4136], ["N", 0.0, 0.0, 0.4136], ["N", 0.1667, 0.3333, 0.4136], ["N", 0.3333, 0.6667, 0.4136], ["N", 0.3333, 0.1667, 0.4136], ["N", 0.5, 0.5, 0.4136], ["N", 0.6667, 0.8333, 0.4136], ["N", 0.5, 0.0, 0.4136], ["N", 0.6667, 0.3333, 0.4136], ["N", 0.8333, 0.6667, 0.4136], ["N", 0.8333, 0.1667, 0.4136], ["Ga", 0.0, 0.5, 0.3724], ["Ga", 0.1667, 0.8333, 0.3724], ["Ga", 0.0, 0.0, 0.3724], ["Ga", 0.1667, 0.3333, 0.3724], ["Ga", 0.3333, 0.6667, 0.3724], ["Ga", 0.3333, 0.1667, 0.3724], ["Ga", 0.5, 0.5, 0.3724], ["Ga", 0.6667, 0.8333, 0.3724], ["Ga", 0.5, 0.0, 0.3724], ["Ga", 0.6667, 0.3333, 0.3724], ["Ga", 0.8333, 0.6667, 0.3724], ["Ga", 0.8333, 0.1667, 0.3724], ["N", 0.1667, 0.6667, 0.3589], ["N", 0.3333, 1.0, 0.3589], ["N", 0.1667, 0.1667, 0.3589], ["N", 0.3333, 0.5, 0.3589], ["N", 0.5, 0.8333, 0.3589], ["N", 0.5, 0.3333, 0.3589], ["N", 0.6667, 0.6667, 0.3589], ["N", 0.8333, 1.0, 0.3589], ["N", 0.6667, 0.1667, 0.3589], ["N", 0.8333, 0.5, 0.3589], ["N", 0.0, 0.8333, 0.3589], ["N", 1.0, 0.3333, 0.3589], ["H", 0.3333, 1.0, 0.3374], ["H", 0.1667, 0.1667, 0.3374], ["H", 0.3333, 0.5, 0.3374], ["H", 0.5, 0.8333, 0.3374], ["H", 0.6667, 0.6667, 0.3374], ["H", 0.6667, 0.1667, 0.3374], ["H", 0.8333, 0.5, 0.3374], ["H", 0.0, 0.8333, 0.3374], ["H", 1.0, 0.3333, 0.3374], ["Ga", 0.9953, 0.4978, 0.9995], ["Ga", 0.1677, 0.8388, 0.0019], ["Ga", 0.9977, 0.0014, 0.0002], ["Ga", 0.1635, 0.3324, 0.9995], ["Ga", 0.324, 0.6594, 0.9969], ["Ga", 0.3348, 0.1753, 0.002], ["Ga", 0.5046, 0.5078, 0.9971], ["Ga", 0.6647, 0.8338, 0.9995], ["Ga", 0.4992, 0.0006, 0.0036], ["Ga", 0.6644, 0.335, 0.9973], ["Ga", 0.8383, 0.6655, 0.9984], ["Ga", 0.8306, 0.1686, 0.0022], ["N", 0.1648, 0.6674, 0.0127], ["N", 0.3343, 0.0058, 0.0148], ["N", 0.1636, 0.168, 0.0136], ["N", 0.3319, 0.4993, 0.0118], ["N", 0.4933, 0.8265, 0.0125], ["N", 0.5028, 0.3418, 0.0132], ["N", 0.6719, 0.6714, 0.0122], ["N", 0.8301, 0.9997, 0.0138], ["N", 0.6645, 0.17, 0.0145], ["N", 0.8309, 0.4983, 0.0133], ["N", 0.9999, 0.8364, 0.0135], ["N", 0.0002, 0.334, 0.0137], ["Ga", 0.1668, 0.6662, 0.0542], ["Ga", 0.3333, 0.001, 0.0555], ["Ga", 0.1659, 0.167, 0.0548], ["Ga", 0.3337, 0.5, 0.0536], ["Ga", 0.4987, 0.8309, 0.0543], ["Ga", 0.5018, 0.3357, 0.0541], ["Ga", 0.6677, 0.6669, 0.0537], ["Ga", 0.8327, 0.9995, 0.0548], ["Ga", 0.6668, 0.1686, 0.0551], ["Ga", 0.8326, 0.4995, 0.0541], ["Ga", 0.9991, 0.8333, 0.0546], ["Ga", 0.0006, 0.3339, 0.0547], ["N", 0.0, 0.5, 0.0682], ["N", 0.1667, 0.8333, 0.0682], ["N", 0.0, 0.0, 0.0682], ["N", 0.1667, 0.3333, 0.0682], ["N", 0.3333, 0.6667, 0.0682], ["N", 0.3333, 0.1667, 0.0682], ["N", 0.5, 0.5, 0.0682], ["N", 0.6667, 0.8333, 0.0682], ["N", 0.5, 0.0, 0.0682], ["N", 0.6667, 0.3333, 0.0682], ["N", 0.8333, 0.6667, 0.0682], ["N", 0.8333, 0.1667, 0.0682], ["Ga", 0.0, 0.5, 0.1095], ["Ga", 0.1667, 0.8333, 0.1095], ["Ga", 0.0, 0.0, 0.1095], ["Ga", 0.1667, 0.3333, 0.1095], ["Ga", 0.3333, 0.6667, 0.1095], ["Ga", 0.3333, 0.1667, 0.1095], ["Ga", 0.5, 0.5, 0.1095], ["Ga", 0.6667, 0.8333, 0.1095], ["Ga", 0.5, 0.0, 0.1095], ["Ga", 0.6667, 0.3333, 0.1095], ["Ga", 0.8333, 0.6667, 0.1095], ["Ga", 0.8333, 0.1667, 0.1095], ["N", 0.1667, 0.6667, 0.123], ["N", 0.3333, 1.0, 0.123], ["N", 0.1667, 0.1667, 0.123], ["N", 0.3333, 0.5, 0.123], ["N", 0.5, 0.8333, 0.123], ["N", 0.5, 0.3333, 0.123], ["N", 0.6667, 0.6667, 0.123], ["N", 0.8333, 1.0, 0.123], ["N", 0.6667, 0.1667, 0.123], ["N", 0.8333, 0.5, 0.123], ["N", 0.0, 0.8333, 0.123], ["N", 1.0, 0.3333, 0.123], ["Ga", 0.1667, 0.6667, 0.1642], ["Ga", 0.3333, 1.0, 0.1642], ["Ga", 0.1667, 0.1667, 0.1642], ["Ga", 0.3333, 0.5, 0.1642], ["Ga", 0.5, 0.8333, 0.1642], ["Ga", 0.5, 0.3333, 0.1642], ["Ga", 0.6667, 0.6667, 0.1642], ["Ga", 0.8333, 1.0, 0.1642], ["Ga", 0.6667, 0.1667, 0.1642], ["Ga", 0.8333, 0.5, 0.1642], ["Ga", 0.0, 0.8333, 0.1642], ["Ga", 1.0, 0.3333, 0.1642], ["N", 0.0, 0.5, 0.1777], ["N", 0.1667, 0.8333, 0.1777], ["N", 0.0, 0.0, 0.1777], ["N", 0.1667, 0.3333, 0.1777], ["N", 0.3333, 0.6667, 0.1777], ["N", 0.3333, 0.1667, 0.1777], ["N", 0.5, 0.5, 0.1777], ["N", 0.6667, 0.8333, 0.1777], ["N", 0.5, 0.0, 0.1777], ["N", 0.6667, 0.3333, 0.1777], ["N", 0.8333, 0.6667, 0.1777], ["N", 0.8333, 0.1667, 0.1777], ["Ga", 0.0, 0.5, 0.2189], ["Ga", 0.1667, 0.8333, 0.2189], ["Ga", 0.0, 0.0, 0.2189], ["Ga", 0.1667, 0.3333, 0.2189], ["Ga", 0.3333, 0.6667, 0.2189], ["Ga", 0.3333, 0.1667, 0.2189], ["Ga", 0.5, 0.5, 0.2189], ["Ga", 0.6667, 0.8333, 0.2189], ["Ga", 0.5, 0.0, 0.2189], ["Ga", 0.6667, 0.3333, 0.2189], ["Ga", 0.8333, 0.6667, 0.2189], ["Ga", 0.8333, 0.1667, 0.2189], ["N", 0.1667, 0.6667, 0.2324], ["N", 0.3333, 1.0, 0.2324], ["N", 0.1667, 0.1667, 0.2324], ["N", 0.3333, 0.5, 0.2324], ["N", 0.5, 0.8333, 0.2324], ["N", 0.5, 0.3333, 0.2324], ["N", 0.6667, 0.6667, 0.2324], ["N", 0.8333, 1.0, 0.2324], ["N", 0.6667, 0.1667, 0.2324], ["N", 0.8333, 0.5, 0.2324], ["N", 0.0, 0.8333, 0.2324], ["N", 1.0, 0.3333, 0.2324], ["H", 0.3333, 1.0, 0.2539], ["H", 0.1667, 0.1667, 0.2539], ["H", 0.3333, 0.5, 0.2539], ["H", 0.5, 0.8333, 0.2539], ["H", 0.6667, 0.6667, 0.2539], ["H", 0.6667, 0.1667, 0.2539], ["H", 0.8333, 0.5, 0.2539], ["H", 0.0, 0.8333, 0.2539], ["H", 1.0, 0.3333, 0.2539], ["O", 0.862, 0.0229, 0.8564], ["O", 0.4925, 0.3764, 0.8784], ["O", 0.3837, 0.2799, 0.7467], ["La", 0.0505, 0.5891, 0.7265], ["Ga", 0.3989, 0.7215, 0.8124], ["La", 0.7083, 0.9374, 0.7666], ["O", 0.2724, 0.6108, 0.7309], ["O", 0.7743, 0.0834, 0.725], ["Ga", 0.4984, 0.2951, 0.7167], ["O", 0.852, 0.6766, 0.6297], ["O", 0.8657, 0.6972, 0.8477], ["O", 0.346, 0.4776, 0.9091], ["Ga", 0.9797, 0.8795, 0.7691], ["Ga", 0.9812, 0.1608, 0.8801], ["O", 0.641, 0.5228, 0.7636], ["O", 0.1639, 0.8167, 0.8535], ["O", 0.6422, 0.3159, 0.6304], ["La", 0.2148, 0.0422, 0.8796], ["La", 0.3568, 0.4303, 0.8561], ["O", 0.197, 0.8659, 0.9634], ["O", 0.0806, 0.5278, 0.8348], ["O", 0.2772, 0.1696, 0.8393], ["O", 0.9969, 0.4771, 0.7744], ["O", 0.175, 0.8101, 0.6332], ["Ga", 0.8475, 0.8317, 0.6438], ["O", 0.086, 0.2319, 0.7529], ["O", 0.4974, 0.0004, 0.9641], ["Ga", 0.6608, 0.0135, 0.9485], ["Ga", 0.5076, 0.1579, 0.6509], ["Ga", 0.0236, 0.6601, 0.6537], ["O", 0.9046, 0.6269, 0.6838], ["O", 0.6957, 0.8394, 0.6282], ["O", 0.1636, 0.6482, 0.6773], ["La", 0.4793, 0.7178, 0.9207], ["O", 0.3409, 0.177, 0.9633], ["O", 0.9843, 0.0048, 0.961], ["Ga", 0.5244, 0.0789, 0.8964], ["La", 0.9835, 0.3414, 0.6607], ["Ga", 0.342, 0.5057, 0.6426], ["O", 0.3056, 0.4812, 0.68], ["O", 0.0785, 0.4535, 0.9083], ["O", 0.8946, 0.151, 0.9143], ["La", 0.6976, 0.0924, 0.8368], ["La", 0.4175, 0.5217, 0.7522], ["Ga", 0.992, 0.7168, 0.8733], ["O", 0.4337, 0.2165, 0.6813], ["O", 0.8038, 0.5111, 0.8081], ["O", 0.3078, 0.8206, 0.8042], ["O", 0.9933, 0.4857, 0.9613], ["O", 0.0092, 0.986, 0.6315], ["O", 0.3447, 0.1458, 0.6308], ["O", 0.6589, 0.3347, 0.9588], ["O", 0.778, 0.8062, 0.6793], ["La", 0.1014, 0.6804, 0.9328], ["La", 0.6676, 0.4938, 0.6603], ["O", 0.1168, 0.148, 0.9042], ["O", 0.59, 0.2156, 0.8151], ["Ga", 0.3196, 0.6439, 0.6942], ["O", 0.6593, 0.8514, 0.9594], ["O", 0.6132, 0.2385, 0.7336], ["O", 0.5945, 0.7363, 0.7414], ["O", 0.4809, 0.9836, 0.6326], ["La", 0.6948, 0.9753, 0.6668], ["La", 0.4928, 0.3603, 0.9296], ["O", 0.3008, 0.7655, 0.9029], ["Ga", 0.9688, 0.1131, 0.7212], ["La", 0.6995, 0.4211, 0.8559], ["La", 0.1875, 0.1494, 0.6645], ["Ga", 0.334, 0.8058, 0.6477], ["O", 0.519, 0.5346, 0.9589], ["O", 0.291, 0.626, 0.9568], ["O", 0.0987, 0.3154, 0.858], ["O", 0.1597, 0.0185, 0.7766], ["O", 0.3237, 0.5424, 0.7968], ["La", 0.0641, 0.3452, 0.7983], ["La", 0.3522, 0.0596, 0.81], ["La", 0.7723, 0.6961, 0.7224], ["O", 0.028, 0.8313, 0.9037], ["O", 0.9817, 0.5085, 0.6301], ["O", 0.923, 0.5373, 0.8873], ["Ga", 0.0294, 0.1539, 0.9384], ["O", 0.6664, 0.7242, 0.8965], ["O", 0.3358, 0.6592, 0.6276], ["O", 0.4005, 0.6985, 0.8521], ["O", 0.8192, 0.1764, 0.7942], ["O", 0.6384, 0.2671, 0.8983], ["O", 0.5859, 0.4813, 0.7057], ["O", 0.6569, 0.1658, 0.6756], ["O", 0.591, 0.8584, 0.8105], ["Ga", 0.7074, 0.6031, 0.7975], ["O", 0.3729, 0.0701, 0.9147], ["O", 0.1472, 0.3133, 0.959], ["O", 0.9062, 0.3755, 0.7071], ["O", 0.4973, 0.5032, 0.6299], ["O", 0.4508, 1.0, 0.8608], ["Ga", 0.3218, 0.8023, 0.8654], ["O", 0.8355, 0.1599, 0.6314], ["La", 0.737, 0.3349, 0.7768], ["Ga", 0.0199, 0.4337, 0.8689], ["Ga", 0.7354, 0.2168, 0.7109], ["La", 0.8378, 0.8073, 0.9322], ["O", 0.1811, 0.3411, 0.6307], ["Ga", 0.3508, 0.0248, 0.9519], ["La", 0.7142, 0.7828, 0.8493], ["O", 0.6029, 0.9828, 0.9117], ["O", 0.8982, 0.9395, 0.7424], ["O", 0.8129, 0.1623, 0.9636], ["O", 0.1381, 0.0904, 0.7119], ["O", 0.5842, 0.5551, 0.8277], ["O", 0.8258, 0.8024, 0.7939], ["Ga", 0.2097, 0.4595, 0.9338], ["Ga", 0.1992, 0.1506, 0.7477], ["O", 0.9635, 0.1443, 0.6828], ["La", 0.8319, 0.3304, 0.9278], ["La", 0.0495, 0.6707, 0.8068], ["O", 0.979, 0.7247, 0.7547], ["O", 0.4444, 0.8137, 0.6781], ["O", 0.8388, 0.2902, 0.8602], ["O", 0.8754, 0.6741, 0.9603]]}, "definitions": "The barrier for holes is the channel's valence edge less the insulator's, and that for electrons is the insulator's conduction edge less the channel's. By our own rule, the glass's valence edge passes over one filled level for every 20 anions, which in oxides usually puts it 0.2 to 0.7 eV under the highest, and with nitrogen can put it further. Its conduction edge passes over up to as many empty levels that are spread over fewer than ten atoms.", "run_times": ["r²SCAN and HSE06 on the channel's crystal (4 atoms): 11 s on 16 vCPUs (Intel Xeon).", "melt, quench and vibrations of the glass with PET-MAD, 6 runs (105 atoms): 1,977 to 2,139 s each on 4 vCPUs (AMD EPYC).", "r²SCAN relaxation of the glass in the DFT code, 6 runs (105 atoms): 121 to 1,697 s each on 16 vCPUs (AMD EPYC).", "levels of the glass in the DFT code, once with HSE06 and twice with dielectric-dependent PBE0, 6 runs (105 atoms): 342 to 593 s each on 16 vCPUs (AMD EPYC, Intel Xeon).", "melt and quench of the insulator on the channel with PET-MAD, 10 runs (287 atoms): 751 to 4,426 s each on 16 vCPUs (AMD EPYC, Intel Xeon).", "r²SCAN relaxation of the stack in the DFT code, 10 runs (377 atoms): 345 to 1,064 s each on 16 vCPUs (AMD EPYC, Intel Xeon)."]}